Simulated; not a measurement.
{"formula": "PtAu3", "space_group": "R-3m", "property": "Bader charges", "method": {"name": "r²SCAN, with Bader's analysis of the density", "program": "our DFT code", "known_error": "In our tests on over 100 crystals, our DFT code's and VASP's mean charges of an element differed by 0.01 e in the median, and by about 0.3 e at most, in perchlorates, where our DFT code's match a calculation with all the electrons."}, "notes": ["A Bader charge is not an oxidation state: in a salt it's usually smaller, and in an alloy it also counts how the atoms share the space.", "Our own script averages the atoms' charges, and gives any maximum of the density on a bond between two like atoms of a non-metal or metalloid to those atoms.", "Electrons between the atoms, as in an electride, count as an atom's unless the density has a maximum there.", "The values leave out spin–orbit coupling."], "values": {"mean_charges_e": {"Pt": -0.07, "Au": 0.02}, "mean_basin_volumes_Å3": {"Pt": 16.8, "Au": 16.9}}, "structure": {"cell": {"a": 2.862, "c": 28.552}, "sites": [["Pt", "3a", 0, 0, 0], ["Au", "3b", 0, 0, 0.5], ["Au", "6c", 0, 0, 0.2515]], "relaxed_in": "r²SCAN", "starting_structure": "a calculated one from the Alexandria database"}, "ground_state": {"method": "r²SCAN", "program": "our DFT code", "energy_above_hull_meV_per_atom": 10, "magnetic_order": "none"}, "run_times": {"this_property": ["Our DFT code, r²SCAN single point with Bader charges (4 atoms, 3,456 k-points): 19 s on 4 vCPUs (AMD EPYC)."]}}